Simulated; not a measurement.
{"formula": "Cs3PaPu2Se6", "space_group": "C2/m", "property": "magnetic ground state among collinear orders", "method": {"name": "r²SCAN+rVV10", "program": "dft", "known_error": "On compounds of Ce, Yb and the actinides in our tests, it told rightly whether a magnet has a net moment or is an antiferromagnet in 29 of 41, and gave moments to 30 of 43 that have no magnetic order."}, "notes": ["The moments are spins alone, and a site's is that within a sphere whose radius is about 0.4 of its atom's shortest bond.", "A label such as Se1 counts that element's sites, in the structure's order.", "The values with spin–orbit coupling rest on a further run, with no atom moved and the spins started along c. All the others leave it out. A small change in an actinide's spin doesn't show that the coupling matters little.", "The polarisation is averaged over about 0.1 eV.", "Few compounds of Pa have been made, so a missing competing phase is likelier than usual.", "A partly filled 5f shell has several states in r²SCAN, and a calculation can end in one that is up to 0.1 eV per atom above the lowest, with another gap and another ranking of the magnetic orders.", "The moments on protactinium and plutonium are the spins alone, without the orbital moment, which opposes the spin and is usually as large or larger. The real moments on protactinium and plutonium, and their order, may be quite different, or they may vanish. With five 5f electrons plutonium's real moment is about 1 μB at most, and with six it is zero, so a larger spin here doesn't mean a larger real moment.", "r²SCAN+rVV10 can give a metal moments that are too large, or that the real one lacks, and can choose the wrong order."], "caution": "Some of these results are doubtful; see the notes after them.", "values": {"magnetic_order": "ferromagnetic", "kind_of_order_is_decided_in_this_method": false, "net_moment_μB_per_formula_unit": 12.0, "magnetisation_T": 0.35, "site_moments_μB": {"Pa": 1.09, "Pu": 5.1, "Se1": -0.06, "Se2": -0.05}, "spin_polarisation_at_fermi_level_percent": 100, "whole_band_gap_of_the_insulating_spin_eV": 2.81, "with_spin_orbit": {"sizes_of_spin_moments_μB": {"Pa": 1.0, "Pu": 4.91}, "net_spin_moment_μB_per_formula_unit": 11.63}, "without_it_on_the_same_k_points": {"sizes_of_spin_moments_μB": {"Pa": 1.09, "Pu": 5.1}, "net_spin_moment_μB_per_formula_unit": 12.0}, "list_of_orders": [{"order": "spins opposed in none of the Pa–Pu pairs at 4.33 Å, 2/3 of the Pu–Pu pairs at 4.33 Å, none of the Pa–Pa pairs at 7.49 Å and all of the Pa–Pu pairs at 8.67 Å", "energy_meV_per_magnetic_atom": -33}, {"order": "spins opposed in half of the Pa–Pu pairs at 4.33 Å, 1/3 of the Pu–Pu pairs at 4.33 Å, none of the Pa–Pa pairs at 7.49 Å and half of the Pa–Pu pairs at 8.67 Å", "energy_meV_per_magnetic_atom": -27}, {"order": "spins opposed in none of the Pa–Pu pairs at 4.33 Å, none of the Pu–Pu pairs at 4.33 Å, none of the Pa–Pa pairs at 7.49 Å and all of the Pa–Pu pairs at 8.67 Å", "energy_meV_per_magnetic_atom": -2.3}, {"order": "parallel spins", "energy_meV_per_magnetic_atom": 0}, {"order": "spins opposed in all of the Pa–Pu pairs at 4.33 Å, 2/3 of the Pu–Pu pairs at 4.33 Å, none of the Pa–Pa pairs at 7.49 Å and all of the Pa–Pu pairs at 8.67 Å", "energy_meV_per_magnetic_atom": 23}]}, "structure": {"cell": {"a": 7.486, "b": 13.034, "c": 8.678, "beta": 106.83}, "sites": [["Cs", "2a", 0, 0, 0], ["Cs", "4g", 0, 0.3303, 0], ["Pa", "2d", 0, 0.5, 0.5], ["Pu", "4h", 0, 0.1663, 0.5], ["Se", "4i", 0.2385, 0, 0.6901], ["Se", "8j", 0.2247, 0.338, 0.6893]], "relaxed_in": "r²SCAN+rVV10", "starting_structure": "a calculated one from the Alexandria database"}, "ground_state": {"method": "r²SCAN+rVV10", "program": "dft", "energy_above_hull_meV_per_atom": 0}, "notes_on_the_results": {"notes": ["By their coarse meshes of k-points, the list's energies can be several meV off.", "The magnetic order is undecided, since the states that were compared may fill their orbitals differently. The values are for the one that ends lowest.", "This is the lowest state found from 15 collinear starts. The list's distances and energies, per Pa or Pu atom, are from rougher runs with fewer k-points, on the structure relaxed from parallel spins. With the two compared states relaxed and with the full k-points, the best other state lies 67 meV per Pa or Pu atom higher. The list leaves out further states, from +18.4 up.", "The rougher runs and the final ones disagree by far more than their k-points explain, so they probably reached different fillings of the orbitals. So the differences from parallel spins in the list aren't couplings of the spins, and the order is in doubt.", "The ground state's Fermi level lies less than 0.1 eV above a gap of about 0.3 eV, with 1 electron between them for every 12 atoms. It is a half-metal, with its gap in the minority spin. r²SCAN puts the filled 5f levels of protactinium and plutonium too high and the empty ones too low, which can close a gap, and then makes its magnetic order and spin polarisation unreliable."]}}